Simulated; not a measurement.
{"fragment": "NH3", "formula": "H3N", "covered_by": "dmbd*, 2 in the cell, or 1.2 a nm²", "abbreviations": {"dmbd": "2,3-dimethylbutadiene, C6H10"}, "face": "Ru(10-15)", "about": "Part of a network of reactions for the thermal atomic layer deposition of Ru on itself. The slab was cut from the crystal at rev-vdW-DF2's lattice (a = 2.711, c = 4.276 Å), and is 7.2 Å thick, with its lowest 50% of atoms held. It has narrow (0001) terraces, between steps of both close-packed sorts. In rev-vdW-DF2's tests of this slab with Cl, CO and an adatom, a finer k-mesh than the energies' moved an energy of adsorption by up to 0.01 eV (0.6%), a wider cell (where the site was the same) by 0.01 eV (0.6%), and more held layers by 0.13 eV (7.0%), where the percentages are of those energies' mean size.", "method": "Plane-wave PAW DFT in our DFT code. rev-vdW-DF2 made the structures and vibrations, from starts that learned potentials proposed, and r²SCAN+rVV10, optB88-vdW and RPBE are single points on those structures. optB88-vdW is close kin to rev-vdW-DF2, so their agreement shows little. RPBE has no dispersion, so it binds large fragments too weakly, to the slab and to each other. A star marks what is adsorbed. Energies are electronic, with no zero-point energy unless they say so. PET-MAD ran with D3 dispersion. The slab is Ru100, with its lowest 50 atoms held, in a cell of 1.69 nm² by 25 Å, with a dipole correction. Its k-mesh is 2×2 shifted for structures and 2×2 shifted for energies, which are extrapolated from a Gaussian smearing of 0.2 eV. Each energy had a search for lower electronic states. rev-vdW-DF2's also tested for a magnet, and the other methods have spin only where it found one. In a bond or a structure the slab's atoms are marked (s) and the layer's (l), and z is from the slab's highest atom under the layer alone. Atoms count as bonded within 1.22 times the sum of their covalent radii plus 0.1 Å, and hollows of different stacking aren't told apart. Wavenumbers are with the slab held still, so by the reduced mass the stretch of a bond to one of its atoms is too low, by up to about half where that atom is much the lighter. The layer is held still too, so the stretch of a heavy atom's bond to one of its light atoms can be several times too low. The layer's copies are spectators, and whatever the equation names is added to them. Every structure has that same count, which stay whole on the slab but are arranged anew, and its energy is taken against the layer alone, as its own search arranged it, which needn't be the lowest way. What is added can squeeze the spectators into the rest of a small cell, which can cost more than on a wide face at this coverage. Only a metal atom that is added, bare or in a complex, may bond to spectators, and not if one of its ligands is their like. Any other bond to one counts as another species, and so as another step. Whether such a layer would form, or last at a process's temperature, isn't tested here.", "the_layer_alone_in_rev-vdW-DF2": {"copies_by_their_bonds": {"C to 1 Ru (×3); C to 2 Ru": 1, "C to 1 Ru (×2); C to 2 Ru (×2)": 1}}, "known_errors": ["Against 9 binding energies of H, O and small molecules on Ru, Rh and Ir, derived from measurements, the mean absolute error was 0.33 eV (29% of the mean size) in rev-vdW-DF2, 0.49 (43%) in r²SCAN+rVV10, 0.33 (29%) in optB88-vdW and 0.29 (25%) in RPBE. In rev-vdW-DF2, all of them were too strong. RPBE's error is mostly that of NH₃ and two alkanes, which it binds too weakly or not at all. In rev-vdW-DF2, 7 differences between them of over 0.2 eV (0.61 on average) were 25% off, and 100% had the right sign. So rev-vdW-DF2 missed our pass mark (0.2 eV and 25%, with differences under 50% off and 85% right in sign). Trends between faces are barely tested. No measured case had a halogen, a precursor or a large ligand, or was on Mo or a compound.", "That check is of clean faces. Among spectators only two values were checked, water's binding among O on Ru and CO's barrier to burning among O on Rh (with 0.44 of a layer, against the measured 0.5), and the mean absolute error was 0.18 eV (20% of the mean size) in rev-vdW-DF2, 0.33 (37%) in r²SCAN+rVV10, 0.18 (21%) in optB88-vdW and 0.27 (30%) in RPBE. These are too few for a pass.", "A lower arrangement may exist. A fragment that is no step's reactant has seldom had such a start.", "Of 161 random states and tops on covered faces, a search twice as long from another seed found one lower by over 0.1 eV for 29 (18%), by 1.12 eV at most, and only a higher one for 25. It found one for 1 of the 2 that had none.", "In 14 random cases with no spin in the narrower cells, VASP's r²SCAN+rVV10 gave the saddles' heights over their two ends within 0.008 eV of this program's on average (1.0% of their mean size), and 0.04 eV at worst."], "search": "The learned potential PET-MAD relaxed 66 starts, and then 32 changes to the lowest. Another learned potential relaxed the lowest again. DFT relaxed 4 of the proposed structures.", "reaction": "NH3(g) → NH3*", "its_energy_eV": {"covered": {"rev-vdW-DF2": -1.21, "r²SCAN+rVV10": -1.33, "optB88-vdW": -1.2, "RPBE": -0.7, "range": "0.63 eV, 57% of their mean size (0.13 eV without RPBE)", "signs": "agree"}, "clean": {"rev-vdW-DF2": -1.35, "r²SCAN+rVV10": -1.48, "optB88-vdW": -1.33, "RPBE": -0.85}}, "rise_from_the_clean_face_eV": {"rev-vdW-DF2": 0.14, "r²SCAN+rVV10": 0.15, "optB88-vdW": 0.13, "RPBE": 0.15, "range": "0.02 eV, 14% of their mean size (0.02 eV without RPBE)", "signs": "agree"}, "in_rev-vdW-DF2": {"bonded": "N to 1 Ru", "bonded_on_the_clean_face": "N to 1 Ru", "bonds_to_the_slab_Å": {"N1–Ru(s)": [2.19]}, "own_bonds_Å": {"N1–H2": 1.02, "N1–H3": 1.03, "N1–H4": 1.02}, "bader_charge_e": 0.11, "bader_charges_e": {"N1": -1.03, "H2": 0.38, "H3": 0.4, "H4": 0.38}, "work_function_eV": {"the_layer_alone": 4.11, "with_it": 3.78}, "wavenumbers_cm-1": "46 80 95 339 555 579 1133 1560 1573 3270 3387 3437", "to_the_nearest_spectators_Å": ["H2–H(l) 2.98", "H2–H(l) 2.99"], "structure_Å": "N1 0.00 0.00 1.69; H2 -0.64 0.73 2.03; H3 -0.56 -0.82 1.44; H4 0.64 -0.25 2.45; Ru(s) 0.98 0.61 -0.16; H(l) -3.58 0.21 2.16; H(l) -0.35 3.70 2.06"}, "notes": ["Some of the clean face's values are from a cell of another width."], "run_times": ["a search for a fragment's layers with the learned potential PET-MAD (180 atoms): 2,942 s on 16 vCPUs (AMD EPYC).", "anneals by molecular dynamics, and relaxations with a learned potential, and not DFT (132 atoms): 115 s on one shared H100.", "relaxations with a learned potential, and not DFT, 2 runs (132 to 136 atoms): 2 s each on one shared H100.", "rev-vdW-DF2 relaxation of a slab in our DFT code, 8 runs (132 to 136 atoms): 190 to 670 s each on 16 vCPUs (AMD EPYC, Intel Xeon).", "rev-vdW-DF2 single point on a slab in our DFT code, with a search for lower electronic states, 3 runs (132 to 136 atoms): 56 to 641 s each on 16 vCPUs (AMD EPYC).", "a search for a fragment's poses with the learned potential PET-MAD (104 atoms): 125 s on 16 vCPUs (Intel Xeon).", "a search for a fragment's poses among spectators with the learned potential PET-MAD (136 atoms): 372 s on 16 vCPUs (Intel Xeon).", "r²SCAN+rVV10 single point on a slab in our DFT code, with a search for lower electronic states, 2 runs (132 to 136 atoms): 308 to 345 s each on 16 vCPUs (AMD EPYC).", "optB88-vdW single point on a slab in our DFT code, with a search for lower electronic states, 2 runs (132 to 136 atoms): 97 to 157 s each on 16 vCPUs (AMD EPYC, Intel Xeon).", "RPBE single point on a slab in our DFT code, with a search for lower electronic states, 2 runs (132 to 136 atoms): 42 to 70 s each on 16 vCPUs (AMD EPYC, Intel Xeon).", "rev-vdW-DF2 force constants of an adsorbate by finite differences in our DFT code (136 atoms): 1,449 s on 16 vCPUs (Intel Xeon)."]}